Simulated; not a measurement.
{"formula": "C13H16N2O9", "space_group": "P2_1", "property": "effective masses", "method": {"name": "r²SCAN+rVV10 without spin–orbit coupling or phonons, as the bare bands' conductivity masses, averaged over each edge's carriers at 300 K", "program": "The DFT code and BoltzTraP2 26.3.1"}, "notes": ["A carrier's mass is the harmonic mean over directions.", "The distance to the next band is the least at one k-point, among the states within 0.1 eV of the edge.", "A density-of-states mass gives the effective density of states at 300 K, and can lie under the conductivity mass where a band isn't parabolic.", "Values are capped at 50 mₑ. A heavier mass is only rough, and the interpolation's noise can make it far too light.", "Coordinates of k are in the reciprocal axes of the conventional cell.", "The remaining notes are on the crystal's structure and ground state.", "In a crystal of molecules, the gap in r²SCAN+rVV10 was typically 35 to 45% narrower than by G₀W₀ in our tests."], "caution": "Some of these results are doubtful; see the notes after them.", "values": {"electron_mass_mₑ": "over 50", "electron_masses_by_direction_mₑ": {"along b": 47, "at 4° from c": "over 50", "at 4° from the normal to the bc plane": "over 50"}, "electron_density_of_states_mass_mₑ": 19, "effective_density_of_conduction_states_at_300_K_per_cm3": 2.2e+21, "conduction_bottom_at": "zone-boundary point k = (0.5, 0, 0)", "distance_to_the_next_conduction_band_eV": 0.0, "hole_mass_mₑ": 49, "hole_masses_by_direction_mₑ": {"along b": 18, "at 18° from the normal to the ab plane": "over 50", "at 18° from a": "over 50"}, "hole_density_of_states_mass_mₑ": 17, "effective_density_of_valence_states_at_300_K_per_cm3": 1.8e+21, "valence_top_at": "zone-boundary point k = (0.5, 0, 0)", "distance_to_the_next_valence_band_eV": 0.0}, "structure": {"cell": {"a": 9.38, "b": 7.801, "c": 9.771, "beta": 107.28}, "sites": [["C", "2a", 0.0287, 0, 0.1885], ["C", "2a", 0.0618, 0.0292, 0.7998], ["C", "2a", 0.0845, 0.2192, 0.8353], ["C", "2a", 0.1007, 0.4881, 0.2794], ["C", "2a", 0.1503, 0.5398, 0.4379], ["C", "2a", 0.1877, 0.752, 0.2745], ["C", "2a", 0.2042, 0.727, 0.4341], ["C", "2a", 0.2216, 0.286, 0.9016], ["C", "2a", 0.2399, 0.4663, 0.9253], ["C", "2a", 0.2436, 0.2839, 0.5597], ["C", "2a", 0.381, 0.1869, 0.6368], ["C", "2a", 0.3828, 0.7582, 0.6571], ["C", "2a", 0.455, 0.2672, 0.2659], ["H", "2a", 0.0629, 0.5291, 0.4893], ["H", "2a", 0.117, 0.6929, 0.8915], ["H", "2a", 0.131, 0.9959, 0.731], ["H", "2a", 0.1209, 0.353, 0.2638], ["H", "2a", 0.1352, 0.8152, 0.4731], ["H", "2a", 0.2132, 0.9362, 0.9719], ["H", "2a", 0.2693, 0.8375, 0.2519], ["H", "2a", 0.3188, 0.204, 0.9339], ["H", "2a", 0.3522, 0.0869, 0.7014], ["H", "2a", 0.3858, 0.7617, 0.023], ["H", "2a", 0.4276, 0.1279, 0.558], ["H", "2a", 0.3912, 0.3099, 0.3358], ["H", "2a", 0.4161, 0.1393, 0.226], ["H", "2a", 0.4366, 0.3535, 0.1747], ["H", "2a", 0.4659, 0.2713, 0.7039], ["H", "2a", 0.4766, 0.9336, 0.0358], ["O", "2a", 0.1035, 0.929, 0.9265], ["O", "2a", 0.1165, 0.234, 0.5374], ["O", "2a", 0.1387, 0.0907, 0.2334], ["O", "2a", 0.1959, 0.5891, 0.2188], ["O", "2a", 0.2768, 0.4379, 0.5143], ["O", "2a", 0.2823, 0.7579, 0.7114], ["O", "2a", 0.3568, 0.7498, 0.5132], ["O", "2a", 0.3619, 0.5386, 0.9815], ["O", "2a", 0.3902, 0.881, 0.0561], ["N", "2a", 0.0375, 0.8232, 0.2048], ["N", "2a", 0.1111, 0.5619, 0.8787]], "relaxed_in": "r²SCAN+rVV10", "starting_structure": "a measured one from the Crystallography Open Database"}, "ground_state": {"method": "r²SCAN+rVV10", "program": "dft", "energy_above_hull_meV_per_atom": 203, "magnetic_order": "none"}, "notes_on_the_results": {"notes": ["Electrons, whose edge lies at the zone-boundary point k = (0.5, 0, 0): 47.3 mₑ along b, 240 at 4° from c and 470 at 4° from the normal to the bc plane, with a harmonic mean of 110. Their density-of-states mass, with all bands and valleys, is 19.5 mₑ. At the edge's own wavevector, the next band lies 0.05 eV higher. Among the states within 0.1 eV of the edge, that vertical distance falls to zero.", "Holes, whose edge lies at the zone-boundary point k = (0.5, 0, 0): 18.2 mₑ along b, 250 at 18° from the normal to the ab plane and 410 at 18° from a, with a harmonic mean of 48.9. Their density-of-states mass, with all bands and valleys, is 17.2 mₑ. At the edge's own wavevector, the next band lies 0.11 eV lower. Among the states within 0.1 eV of the edge, that vertical distance falls to zero.", "A check of the slopes at some points suggests that the interpolation makes the electrons about 7% too light."], "on_the_method": {"known_error": "We have no test on crystals of molecules or on bands as narrow as its electrons' and holes', whose masses depend strongly on the functional, and whose real carriers often hop as small polarons."}}, "run_times": {"this_property": ["r²SCAN+rVV10 single point with band energies, 5 runs (80 atoms, 18 k-points): from 17 s (bands at 2 k-points) to 5.7 min (bands at 320 k-points) on 16 vCPUs (Intel Xeon), summing to 13 min.", "BoltzTraP2, band interpolation and Boltzmann transport (80 atoms, 4 bands, 84 irreducible k-points): 2 s on 4 vCPUs (AMD EPYC).", "Together these used 3.5 vCPU-hours."]}}